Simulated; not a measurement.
{"material": "amorphous SiO₂/largely crystalline HfO₂ with an oxide layer of 50% P and 50% Zr", "family": "dipole layers between amorphous silica and largely crystalline hafnia", "design": {"dopant": "Zr", "codopant": "P", "share": 50}, "added_cations_1e14_per_cm2": {"P": 3.63, "Zr": 3.63}, "method": "Learned potentials made this structure. NEP89 quenched the two films, and PET-MAD relaxed them, and then, with every mass set to 25 u, melted the middle of the stack at 5000 K, held it at 3200 K for 4.5 ps, cooled it to 1400 K in 9 ps and then to 100 K, and relaxed it. r²SCAN at 500 eV (PAW, Γ point, dipole correction) then relaxed it for up to 12 steps, towards 0.12 eV/Å. Atoms tagged 0 stayed where the potentials put them, and those tagged 2 moved as one body. The undoped stacks' and crystalline oxides' values were calculated beforehand in the DFT code, with the same PAW files. A threshold shift is the vacuum step of a blank, which is the same stack with a layer of HfO₂, less this stack's. In trials with P alone, no chain of bonds joined the silica to the hafnia in 3 of 16 cells. The shift of such a cell is that of two separate faces with the oxide between them, and not of a bonded gate stack.", "check_against_measurements": "This method missed its check: for six elements, differences between mean shifts were 0.32 V off, where 0.25 was allowed and predicting no change gives 0.44. That supports a large change's direction, and not its size. The other quantities are unchecked. No measured shift was compared for P. No measured shift was compared for Zr.", "limits": "There is no silicon channel, gate metal or fixed charge, and the layer was put at the interface by hand. The potentials have no explicit long-range electrostatics. PET-MAD's energies favour large dipoles more than r²SCAN's do, so it probably exaggerates differences between layers. The slab's free faces can set its gap. The melt's height is fixed by an assumed volume for each oxide, which the added thickness mostly repeats.", "note": "This is one small glass. Its step scatters from glass to glass by 0.6 to 1.2 V, depending on the layer, so only the mean of many is a prediction. A state's shares are as the DFT code divides it among the atoms, and another division would give other shares.", "zero_of_the_shifts": "The blank only adds HfO₂ to HfO₂, which should shift nothing, yet its vacuum step lies 0.26 ± 0.05 V from that of the stack with no layer, for an unknown cause. So the zero of these shifts is unsure by about that much, and those from the blank were mostly more negative than the measured ones.", "threshold_shift_of_all_cells_V": {"mean": -0.347, "standard_error": 0.082, "cells": 127, "mean_from_the_stack_with_no_layer": -0.082}, "r2SCAN": {"vacuum_step_hafnia_less_silica_eV": 0.208, "slab_gap_eV": 4.328, "highest_filled_state_shares": {"O": 0.95, "Si": 0.0, "Hf": 0.05, "Zr": 0.0, "P": 0.0}, "lowest_empty_state_shares": {"O": 0.34, "Si": 0.02, "Hf": 0.18, "Zr": 0.46, "P": 0.01}, "threshold_shift_V": -0.662, "largest_force_left_eV_per_angstrom": 0.059, "dopants": {"P": {"effective_coordination_number": 3.89, "oxygen_bond_angstrom": 1.539, "share_of_its_oxygens_on_Si": 0.13, "share_of_its_oxygens_on_Hf": 0.53}, "Zr": {"effective_coordination_number": 5.14, "oxygen_bond_angstrom": 2.057, "share_of_its_oxygens_on_Si": 0.21, "share_of_its_oxygens_on_Hf": 0.63}}, "Si_O_Si_bridges": 44, "oxygens_on_one_Si": 8, "O_O_bonds": 0}, "structure_from_the_learned_potentials": {"cell_angstrom": [10.5, 10.5, 30.0], "elements": "O O Si Si Si O O O Si O O Si O O Si O Si O Si Si O O O O O Si O Si O O O O Si O Si Si O O Si O O O O Si O O O O O O Si O O Si O O O O O O Si O Si O Si Si O O O Si Si O O O O O O O Hf O O Hf O Hf O Hf Hf O Hf O Hf Hf O O Hf O O O Hf O O O O O O Hf O O Hf O O Hf O O Hf O Hf O Hf O Hf Hf Hf O Hf O Hf O O O Hf O O O O O O O O O Hf O O Hf O Zr O O O P O O O P P O O Zr O Zr O P O O O Zr O O O O", "tags": "11100011100110011011101000011110000000100010011110101111001111101011100022111121112122111221121122212221122111211111211112212211121212112211111211111111111111111111111111", "positions_angstrom": [[5.039, 9.135, 10.62], [9.601, 0.496, 10.761], [0.691, 6.417, 11.138], [5.177, 0.056, 6.889], [10.236, 8.836, 7.274], [8.065, 0.122, 8.588], [3.374, 3.516, 12.579], [2.13, 9.589, 10.114], [6.49, 0.923, 12.341], [1.141, 4.42, 7.668], [4.697, 5.555, 5.708], [0.319, 0.813, 11.762], [6.295, 8.665, 16.928], [2.021, 5.082, 5.303], [1.091, 3.98, 6.102], [1.829, 7.401, 11.699], [4.901, 8.937, 12.232], [6.965, 6.523, 6.851], [8.997, 9.956, 9.703], [4.817, 4.708, 9.524], [1.076, 6.069, 9.613], [5.476, 10.496, 8.452], [8.064, 6.71, 9.248], [4.266, 1.364, 6.49], [8.49, 2.088, 6.859], [3.159, 6.142, 5.834], [2.283, 10.496, 5.518], [5.189, 0.122, 9.98], [0.102, 1.599, 13.155], [1.398, 1.48, 10.728], [5.232, 6.038, 10.378], [9.384, 10.019, 6.479], [2.674, 8.983, 6.032], [4.204, 9.258, 6.609], [2.622, 1.268, 6.502], [8.585, 3.684, 6.515], [8.774, 4.814, 7.696], [2.877, 6.382, 7.421], [2.344, 0.673, 9.671], [6.706, 0.15, 6.282], [2.934, 7.616, 5.15], [1.292, 8.655, 6.863], [4.568, 10.306, 15.959], [8.154, 0.487, 7.01], [1.854, 2.555, 5.923], [8.061, 8.94, 10.557], [3.217, 4.666, 9.302], [5.879, 10.022, 12.923], [5.167, 3.473, 10.528], [9.471, 7.399, 7.082], [4.918, 3.468, 12.154], [7.084, 4.106, 5.924], [7.42, 6.592, 11.77], [1.663, 1.56, 17.628], [6.379, 0.886, 10.734], [5.178, 7.418, 12.671], [10.009, 3.853, 5.669], [5.543, 4.683, 8.072], [3.353, 9.235, 12.548], [9.829, 7.229, 11.162], [8.311, 7.354, 10.686], [5.685, 4.808, 12.692], [2.062, 8.992, 11.633], [2.164, 1.002, 8.062], [5.861, 6.187, 11.879], [2.068, 5.464, 8.484], [2.581, 0.843, 13.772], [3.846, 1.011, 10.135], [5.547, 2.145, 12.898], [8.352, 6.4, 7.714], [6.032, 5.204, 6.598], [10.206, 9.215, 8.855], [9.404, 3.342, 23.206], [1.899, 10.202, 22.587], [6.795, 0.713, 17.422], [4.298, 5.567, 18.568], [9.722, 0.366, 15.434], [5.785, 7.376, 19.667], [3.341, 8.603, 23.035], [9.487, 6.986, 19.847], [8.018, 8.8, 21.197], [8.16, 9.902, 16.539], [9.983, 8.686, 24.85], [5.989, 3.744, 21.918], [1.929, 1.608, 24.512], [3.11, 1.566, 22.849], [5.781, 6.71, 17.69], [4.864, 5.693, 21.869], [3.908, 4.132, 17.119], [4.158, 3.384, 23.001], [8.716, 1.423, 23.001], [2.294, 10.254, 20.378], [1.933, 1.716, 21.025], [6.84, 4.759, 23.746], [5.97, 10.26, 21.983], [3.153, 8.381, 20.995], [9.795, 7.036, 22.964], [7.242, 7.749, 24.777], [5.966, 6.623, 23.825], [2.052, 0.251, 18.472], [9.91, 10.178, 22.71], [1.534, 3.558, 22.712], [2.01, 8.654, 24.665], [6.813, 2.045, 22.532], [7.072, 0.456, 20.31], [0.656, 6.929, 24.425], [1.753, 6.818, 22.727], [9.555, 1.632, 21.067], [9.203, 10.07, 20.252], [2.446, 5.36, 20.958], [1.922, 5.033, 24.735], [5.72, 1.341, 19.205], [10.309, 5.069, 21.483], [10.454, 6.605, 16.697], [7.432, 4.184, 17.007], [4.359, 0.548, 20.792], [8.749, 5.246, 22.966], [4.078, 2.893, 15.429], [0.385, 3.167, 21.034], [5.421, 3.021, 20.206], [0.724, 6.826, 20.739], [3.053, 5.179, 23.026], [0.541, 3.391, 24.406], [0.55, 9.169, 20.426], [8.412, 8.546, 23.372], [9.925, 1.426, 24.693], [1.128, 10.38, 14.749], [7.624, 4.767, 21.152], [2.59, 2.836, 17.947], [7.409, 10.339, 23.369], [3.886, 6.564, 20.242], [9.946, 5.217, 24.746], [10.056, 6.264, 14.242], [5.426, 8.394, 22.588], [7.462, 6.851, 22.428], [5.629, 2.87, 17.546], [3.971, 6.769, 24.087], [4.337, 0.027, 23.273], [1.607, 8.766, 15.707], [8.962, 9.774, 18.332], [7.63, 6.678, 20.349], [1.637, 1.405, 16.01], [7.365, 5.741, 18.423], [0.717, 10.276, 24.299], [1.926, 7.034, 19.039], [8.765, 1.903, 14.343], [9.608, 3.712, 16.729], [2.714, 5.555, 16.342], [0.84, 9.821, 12.394], [4.858, 9.374, 17.12], [0.06, 3.878, 19.14], [8.873, 8.153, 15.529], [0.452, 5.162, 12.18], [9.746, 3.081, 18.112], [9.351, 6.712, 15.657], [9.182, 3.956, 13.588], [1.04, 4.176, 14.376], [5.801, 1.6, 15.839], [7.998, 1.304, 12.667], [1.917, 7.19, 17.001], [0.034, 1.729, 18.044], [10.402, 4.825, 13.622], [7.294, 2.98, 15.372], [5.66, 5.186, 16.429], [4.008, 8.06, 17.17], [2.529, 2.7, 14.181], [4.71, 10.071, 18.459], [8.183, 5.786, 15.851], [7.269, 0.493, 14.987], [8.278, 2.901, 18.532]]}, "structure_after_r2SCAN": {"cell_angstrom": [10.5, 10.5, 30.0], "elements": "O O Si Si Si O O O Si O O Si O O Si O Si O Si Si O O O O O Si O Si O O O O Si O Si Si O O Si O O O O Si O O O O O O Si O O Si O O O O O O Si O Si O Si Si O O O Si Si O O O O O O O Hf O O Hf O Hf O Hf Hf O Hf O Hf Hf O O Hf O O O Hf O O O O O O Hf O O Hf O O Hf O O Hf O Hf O Hf O Hf Hf Hf O Hf O Hf O O O Hf O O O O O O O O O Hf O O Hf O Zr O O O P O O O P P O O Zr O Zr O P O O O Zr O O O O", "tags": "11100011100110011011101000011110000000100010011110101111001111101011100022111121112122111221121122212221122111211111211112212211121212112211111211111111111111111111111111", "positions_angstrom": [[5.04, 9.297, 10.661], [9.666, 0.573, 10.706], [0.79, 6.609, 11.087], [5.177, 0.056, 6.889], [10.236, 8.836, 7.274], [8.065, 0.122, 8.588], [3.448, 3.802, 12.493], [2.212, 9.752, 10.153], [6.557, 1.111, 12.333], [1.141, 4.42, 7.668], [4.697, 5.555, 5.708], [0.366, 1.002, 11.691], [6.494, 9.235, 16.832], [2.021, 5.082, 5.303], [1.091, 3.98, 6.102], [1.902, 7.612, 11.658], [4.968, 9.114, 12.274], [6.965, 6.523, 6.851], [9.032, 10.006, 9.701], [4.837, 4.796, 9.531], [1.128, 6.191, 9.571], [5.476, 10.496, 8.452], [8.095, 6.762, 9.242], [4.266, 1.364, 6.49], [8.49, 2.088, 6.859], [3.159, 6.142, 5.834], [2.283, 10.496, 5.518], [5.219, 0.255, 9.976], [0.128, 1.856, 13.025], [1.426, 1.665, 10.643], [5.241, 6.148, 10.368], [9.384, 10.019, 6.479], [2.674, 8.983, 6.032], [4.204, 9.258, 6.609], [2.622, 1.268, 6.502], [8.585, 3.684, 6.515], [8.774, 4.814, 7.696], [2.877, 6.382, 7.421], [2.4, 0.811, 9.667], [6.706, 0.15, 6.282], [2.934, 7.616, 5.15], [1.292, 8.655, 6.863], [4.746, 10.871, 15.912], [8.154, 0.487, 7.01], [1.854, 2.555, 5.923], [8.085, 9.021, 10.569], [3.232, 4.703, 9.314], [5.991, 10.188, 12.924], [5.268, 3.588, 10.523], [9.471, 7.399, 7.082], [4.994, 3.642, 12.134], [7.084, 4.106, 5.924], [7.468, 6.702, 11.752], [1.856, 2.144, 17.538], [6.403, 1.026, 10.722], [5.235, 7.577, 12.656], [10.009, 3.853, 5.669], [5.543, 4.683, 8.072], [3.421, 9.427, 12.635], [9.892, 7.353, 11.114], [8.364, 7.44, 10.667], [5.782, 4.96, 12.684], [2.149, 9.196, 11.682], [2.164, 1.002, 8.062], [5.902, 6.336, 11.863], [2.068, 5.464, 8.484], [2.65, 1.26, 13.665], [3.903, 1.195, 10.075], [5.579, 2.313, 12.903], [8.352, 6.4, 7.714], [6.032, 5.204, 6.598], [10.206, 9.215, 8.855], [9.707, 4.013, 23.109], [2.201, 10.874, 22.49], [7.051, 1.284, 17.332], [4.536, 6.143, 18.467], [9.854, 0.91, 15.4], [6.036, 7.986, 19.532], [3.644, 9.274, 22.938], [9.744, 7.624, 19.767], [8.286, 9.473, 21.094], [8.342, 10.42, 16.48], [10.285, 9.357, 24.753], [6.283, 4.407, 21.829], [2.232, 2.279, 24.415], [3.412, 2.237, 22.752], [6.019, 7.271, 17.58], [5.142, 6.37, 21.756], [4.141, 4.72, 17.019], [4.461, 4.056, 22.904], [9.018, 2.094, 22.904], [2.567, 10.895, 20.304], [2.22, 2.374, 20.928], [7.142, 5.43, 23.649], [6.274, 10.93, 21.905], [3.436, 9.031, 20.897], [10.098, 7.707, 22.868], [7.544, 8.42, 24.68], [6.269, 7.294, 23.728], [2.277, 0.861, 18.394], [10.212, 10.849, 22.613], [1.836, 4.229, 22.615], [2.312, 9.325, 24.568], [7.116, 2.721, 22.441], [7.372, 1.127, 20.218], [0.958, 7.6, 24.328], [2.055, 7.489, 22.63], [9.854, 2.295, 20.97], [9.464, 10.727, 20.147], [2.725, 6.0, 20.864], [2.224, 5.704, 24.638], [5.983, 1.972, 19.136], [10.602, 5.732, 21.4], [10.68, 7.11, 16.56], [7.661, 4.74, 16.9], [4.64, 1.206, 20.699], [9.051, 5.917, 22.87], [4.287, 3.412, 15.342], [0.684, 3.829, 20.955], [5.718, 3.659, 20.121], [0.98, 7.484, 20.67], [3.355, 5.85, 22.929], [0.844, 4.062, 24.309], [0.816, 9.822, 20.344], [8.714, 9.217, 23.275], [10.227, 2.097, 24.597], [1.229, 10.845, 14.702], [7.91, 5.435, 21.049], [2.784, 3.43, 17.795], [7.711, 11.01, 23.273], [4.139, 7.207, 20.122], [10.248, 5.888, 24.65], [10.272, 6.661, 14.121], [5.728, 9.065, 22.491], [7.762, 7.523, 22.322], [5.839, 3.428, 17.459], [4.273, 7.44, 23.99], [4.639, 0.698, 23.176], [1.789, 9.28, 15.652], [9.196, 10.318, 18.237], [7.888, 7.317, 20.24], [1.808, 1.89, 15.931], [7.614, 6.338, 18.296], [1.019, 10.947, 24.203], [2.168, 7.65, 18.955], [8.854, 2.295, 14.187], [9.827, 4.363, 16.682], [2.953, 6.118, 16.235], [0.93, 10.061, 12.4], [5.056, 9.945, 17.068], [0.303, 4.507, 19.059], [9.145, 8.674, 15.355], [0.638, 5.374, 12.144], [9.97, 3.714, 18.051], [9.578, 7.221, 15.522], [9.34, 4.337, 13.558], [1.195, 4.544, 14.395], [5.991, 2.14, 15.767], [8.05, 1.624, 12.534], [2.131, 7.726, 16.93], [0.242, 2.351, 17.962], [10.576, 5.178, 13.601], [7.513, 3.457, 15.305], [5.89, 5.738, 16.319], [4.211, 8.637, 17.128], [2.694, 3.1, 14.191], [4.963, 10.661, 18.4], [8.374, 6.339, 15.715], [7.381, 0.942, 14.875], [8.504, 3.509, 18.466]]}, "run_times": ["melt and quench of 2 cells with the learned potential PET-MAD, 64 runs (170 atoms): 2,089 to 5,265 s each on 4 vCPUs (AMD EPYC, Intel Xeon).", "r²SCAN relaxation, 128 runs (170 atoms): 126 to 1,198 s each on 16 vCPUs (AMD EPYC, Intel Xeon).", "HSE06 single point, 4 runs (170 atoms): 763 to 935 s each on 16 vCPUs (Intel Xeon)."]}